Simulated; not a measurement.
{"formula": "ScMgCd2", "space_group": "Fm-3m", "property": "orbital make-up of the electronic states", "method": {"name": "r²SCAN, with Löwdin's projections of the states", "program": "our DFT code", "known_error": "In our tests on 61 crystals, our DFT code and VASP agreed within 0.05 eV on a centre and 1 point on a share nine times in ten, but another choice of orbitals often changes a share by 10 to 60% of itself, and typically moves a centre by 0.1 eV, or by 0.3 for an early metal's d and 0.7 for a metal's p."}, "notes": ["Our DFT code projects the states on free atoms' orbitals, made orthogonal by Löwdin's method, and our own script averages over energy, so counts and shares are approximate.", "A shell's centre is the mean energy of the middle 80% of its filled states, over all its element's atoms, and its marks are the means around their 10% and 90% points. Its count includes its share of the bonds, so a formally empty shell has one too.", "In our tests against measurement (in arXiv:1505.05245 and arXiv:2007.11150), r²SCAN put the d states of Zn and Cd 1.6 to 3.2 eV too high.", "Energies are from the Fermi level, and states are counted down to −17 eV. A shell may have gaps between its marks, so its centre is a mean and needn't be a level. Weight in a distant band can pull a mark far out, and the centre too.", "Densities of states are of both spins, and are converged to about 5%, except beside narrow peaks and in dips. Those at the Fermi level are averaged over about 0.1 eV, so beside a steep edge they take in its tail.", "The d shell of Sc is wide enough to take in part of the neighbours' states, so its weight in the filled states and at the Fermi level can be too high."], "caution": "Some of these results are doubtful; see the notes after them.", "values": {"filled_shells": {"Sc 3d": {"electrons_per_atom": 2.4, "centre_eV": -1.59, "lower_mark_eV": -4.6, "upper_mark_eV": -0.4}, "Cd 4d": {"electrons_per_atom": 9.9, "centre_eV": -9.32, "lower_mark_eV": -9.5, "upper_mark_eV": -9.0}}, "states_at_the_fermi_level_per_eV_per_atom": 0.35, "mean_states_per_eV_per_atom_in_ranges_from_the_fermi_level": {"−1.5 to 0 eV": 0.47, "−0.3 to 0 eV": 0.3, "0 to 0.3 eV": 0.49, "0 to 1.5 eV": 0.83}, "shares_at_the_fermi_level_percent": {"Sc 3d": 55, "Cd 4d": 1, "the rest": 44}, "states_at_the_fermi_level_per_eV_per_atom_of_its_element": {"Sc 3d": 0.77, "Cd 4d": 0.009}}, "structure": {"cell": {"a": 6.941}, "sites": [["Sc", "4a", 0, 0, 0], ["Mg", "4b", 0.5, 0.5, 0.5], ["Cd", "8c", 0.25, 0.25, 0.25]], "relaxed_in": "r²SCAN", "starting_structure": "a calculated one from the Open Quantum Materials Database"}, "ground_state": {"method": "r²SCAN", "program": "our DFT code", "energy_above_hull_meV_per_atom": 0, "magnetic_order": "none"}, "notes_on_the_results": {"notes": ["Within 1.5 eV of the Fermi level the density of states, per eV and atom and averaged over about 0.1 eV, is highest (2.20) at +1.40 eV. Within 1.5 eV of the Fermi level it is lowest (0.24) at +0.50 eV.", "The rest of the states lies in shells that aren't named, such as most elements' outer s, or in no orbital, as between the atoms. At the Fermi level it is so large that the named shells are a poor description. Most metals' empty p shells aren't projected on, so their neighbours' counts and shares take in part of that weight."]}, "run_times": {"this_property": ["Our DFT code, r²SCAN single point with density of states (4 atoms, 9×9×9 k-mesh, 16×16×16 k-mesh for the density of states): 22 s on 4 vCPUs (Intel Xeon)."]}}